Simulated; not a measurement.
{"formula": "EuY2Te4", "space_group": "P2/m", "property": "orbital make-up of the electronic states", "method": {"name": "r²SCAN+rVV10, with Löwdin's projections of the states", "program": "our DFT code", "known_error": "In our tests on 61 crystals, our DFT code and VASP agreed within 0.05 eV on a centre and 1 point on a share nine times in ten, but another choice of orbitals often changes a share by 10 to 60% of itself, and typically moves a centre by 0.1 eV, or by 0.3 for an early metal's d and 0.7 for a metal's p."}, "notes": ["Our DFT code projects the states on free atoms' orbitals, made orthogonal by Löwdin's method, and our own script averages over energy, so counts and shares are approximate.", "A shell's centre is the mean energy of the middle 80% of its filled states, over all its element's atoms, and its marks are the means around their 10% and 90% points. Its count includes its share of the bonds, so a formally empty shell has one too.", "Energies are from the Fermi level, and states are counted down to −12 eV, or −17 for Eu 5d, Y 4d, Te 5s and Te 5p. A shell may have gaps between its marks, so its centre is a mean and needn't be a level. Weight in a distant band can pull a mark far out, and the centre too.", "Densities of states are of both spins, and are converged to about 5%, except beside narrow peaks and in dips. Those at the Fermi level are averaged over about 0.1 eV, so beside a steep edge they take in its tail.", "Most metals' empty p shells aren't projected on, so their neighbours' counts and shares take in part of that weight.", "The d shells of Eu and Y are wide enough to take in part of the neighbours' states, so their weight in the filled states and at the Fermi level can be too high.", "These states are calculated without spin–orbit coupling, which would split Eu 4f and Te 5p.", "The remaining notes are on the crystal's structure and ground state.", "r²SCAN can make the volume of a compound of divalent Eu 5% too small."], "caution": "Some of these results are doubtful; see the notes after them.", "structure": {"cell": {"a": 7.529, "b": 4.408, "c": 7.816, "beta": 108.11}, "sites": [["Eu", "1a", 0, 0, 0], ["Y", "1f", 0, 0.5, 0.5], ["Y", "1g", 0.5, 0, 0.5], ["Te", "2m", 0.2471, 0, 0.7346], ["Te", "2n", 0.2621, 0.5, 0.2593]], "relaxed_in": "r²SCAN+rVV10", "starting_structure": "a calculated one, made by putting other elements into a structure from the Materials Project or the Crystallography Open Database and relaxing it with the learned potential PET-OMat"}, "values": {"filled_shells": {"Eu 5d": {"electrons_per_atom": 1.5, "centre_eV": null, "lower_mark_eV": null, "upper_mark_eV": -2.0}, "Eu 4f": {"electrons_per_atom": 6.9, "centre_eV": -0.17, "lower_mark_eV": -0.2, "upper_mark_eV": -0.1}, "Y 4d": {"electrons_per_atom": 1.8, "centre_eV": null, "lower_mark_eV": null, "upper_mark_eV": -1.9}, "Te 5s": {"electrons_per_atom": 1.7, "centre_eV": -11.28, "lower_mark_eV": -11.8, "upper_mark_eV": -10.5}, "Te 5p": {"electrons_per_atom": 4.6, "centre_eV": -2.86, "lower_mark_eV": -4.1, "upper_mark_eV": -1.7}}, "states_at_the_fermi_level_per_eV_per_atom": 0.16, "mean_states_per_eV_per_atom_in_ranges_from_the_fermi_level": {"−1.5 to 0 eV": 0.79, "−0.3 to 0 eV": 3.33, "0 to 0.3 eV": null, "0 to 1.5 eV": 0.32}, "shares_at_the_fermi_level_percent": {"Eu 4f": 94, "Te 5p": 3, "Y 4d": 2, "Eu 5d": 1}, "states_at_the_fermi_level_per_eV_per_atom_of_its_element": {"Eu 5d": 0.008, "Eu 4f": 1.04, "Y 4d": 0.011, "Te 5s": 0.0, "Te 5p": 0.007}}, "ground_state": {"method": "r²SCAN+rVV10", "program": "our DFT code", "energy_above_hull_meV_per_atom": 10, "magnetic_order": "ferromagnetic", "kind_of_order_is_decided_in_this_method": false}, "notes_on_the_results": {"notes": ["Part of Eu 5d lies far down, among the s bands, which pull its lower mark down to −11.4 eV, and can pull its centre too, which comes out at −4.24 eV, so neither is given as a value.", "Part of Y 4d lies far down, among the s bands, which pull its lower mark down to −9.3 eV, and can pull its centre too, which comes out at −3.37 eV, so neither is given as a value.", "No value is given for the mean density of states from 0 to 0.3 eV, since the k-mesh may be too coarse for it.", "Averaged over about 0.1 eV, the curve that gives the ranges' means has 0.741 at its own Fermi level, so the figures at the Fermi level depend much on how the states are smeared and sampled.", "Within 1.5 eV of the Fermi level the density of states, per eV and atom and averaged over about 0.1 eV, is highest (4.71) at −0.15 eV. It stays above half of that from −0.28 to −0.08 eV. Unaveraged, it is under 0.002, as in a gap or a very light band, from about −0.90 to −0.30 eV.", "The remaining notes are on the crystal's structure and ground state.", "Another structure of this formula, one built by analogy with a form of BaY₂Te₄, in space group Pnma, lies 6 meV per atom below the crystal.", "The magnetic order is undecided, since the lowest states are too close to rank with confidence.", "r²SCAN puts europium's filled 4f states too high, which often closes a gap, and then makes its magnetic order unreliable. In that functional the crystal's electrons nearly fill whole bands, so the real one may well be a semiconductor.", "r²SCAN+rVV10 can choose the wrong magnetic order in a metal."]}, "run_times": {"this_property": ["Our DFT code, r²SCAN+rVV10 single point with density of states (7 atoms, 200 k-points, 1,215-point k-mesh for the density of states, spin-polarised): 2.2 min on 16 vCPUs (Intel Xeon)."]}}